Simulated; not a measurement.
{"formula": "TaPdAu", "space_group": "Imm2", "property": "electric field gradients and quadrupole couplings", "method": {"name": "r²SCAN", "program": "our DFT code", "known_error": "These runs use's own PAW data, which differ from the ground state's."}, "notes": ["The gradients are for atoms at rest. Vzz is the tensor's principal value of largest size. A coupling is the size of eQVzz/h, for the isotope's tabulated quadrupole moment Q (Stone, IAEA, INDC(NDS)-0833, 2021).", "Spin–orbit coupling is left out, which can move the gradients at and beside Ta and Au. In our tests it moved some heavy elements' by next to nothing, and Bi's in Bi₂Se₃ by over half."], "caution": "Some of these results are doubtful; see the notes after them.", "values": {"sites": {"Ta": {"Vzz_1e21_V_per_m2": -5.65, "asymmetry": 0.23, "isotope": "181Ta", "quadrupole_coupling_size_MHz": 433, "highest_NQR_line_MHz": 92.2}, "Pd": {"Vzz_1e21_V_per_m2": -2.87, "asymmetry": 0.33, "isotope": "105Pd", "quadrupole_coupling_size_MHz": 45.8, "highest_NQR_line_MHz": 13.5}, "Au": {"Vzz_1e21_V_per_m2": 5.86, "asymmetry": 0.26, "Vzz_axis": "along a (towards a neighbouring Au)", "isotope": "197Au", "quadrupole_coupling_size_MHz": 77.5, "highest_NQR_line_MHz": 39.2}}}, "structure": {"cell": {"a": 2.906, "b": 3.963, "c": 8.473}, "sites": [["Ta", "2a", 0, 0, 0], ["Pd", "2a", 0, 0, 0.3367], ["Au", "2a", 0, 0, 0.6678]], "relaxed_in": "r²SCAN", "starting_structure": "a calculated one from the Alexandria database"}, "ground_state": {"method": "r²SCAN", "program": "our DFT code", "energy_above_hull_meV_per_atom": 0, "magnetic_order": "none"}, "notes_on_the_results": {"notes": ["By Löwdin's projections in our DFT code, Au's d orbitals hold 9.52 electrons, and dxy + dx²−y² − (dxz + dyz)/2 − dz² is −0.08, with z along the axis of Vzz. These counts move charge from anions to cations, so they compare only between sites with like neighbours, and to about 0.03 electron. A positive imbalance makes Vzz more positive, but uneven p orbitals, which aren't counted, often outweigh it.", "The gradient at Pd is what is left of large parts that cancel. In our repeats of gradients over 0.3 × 10²¹ V/m² that passed our other checks, our DFT code's and VASP's sizes differed by over a quarter at 3 of 36 sites of Pd.", "The gradient at Au is less sure than the known error says. Those of linear gold(I) were 11 to 38% too small, and those of square-planar gold(III) up to 1.9 mm/s off, most of all where the measured one is near zero.", "At Ta and Pd, a coarser mesh of k-points may change the gradient by up to a quarter, or by 0.04 × 10²¹ V/m² where it is small."]}, "run_times": {"this_property": ["Our DFT code, r²SCAN single point with electric field gradients (3 atoms, 19,773 k-points): 4.7 min on 4 vCPUs (Intel Xeon).", "Our DFT code, r²SCAN single point with electric field gradients on a coarser k-mesh as a check (3 atoms, 8,232 k-points): 2.5 min on 4 vCPUs (Intel Xeon).", "Our DFT code, r²SCAN single point (3 atoms, 4,608 k-points): 33 s on 4 vCPUs (AMD EPYC).", "Together these used 31 vCPU-minutes."]}}